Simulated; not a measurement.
{"formula": "Sr8Ge3N4", "space_group": "Cc", "property": "band gap", "method": {"name": "HSE06, without phonons or spin–orbit coupling, but for the values that name the coupling", "program": "dft", "known_error": "In our tests on 27 semiconductors to which it gave under 1 eV, HSE06 missed the measured gap by 0.2 eV on average."}, "values": {"band_gap_eV": 0.82, "gap_type": "direct", "valence_top_at": "Γ", "conduction_bottom_at": "Γ", "least_direct_gap_eV": 0.82, "band_gap_with_spin_orbit_eV": 0.82}, "structure": {"cell": {"a": 10.058, "b": 17.043, "c": 9.993, "beta": 117.89}, "sites": [["Sr", "4a", 0, 0.0215, 0], ["Sr", "4a", 0.0179, 0.2056, 0.5859], ["Sr", "4a", 0.0637, 0.3927, 0.405], ["Sr", "4a", 0.0781, 0.2393, 0.9593], ["Sr", "4a", 0.2352, 0.43, 0.1575], ["Sr", "4a", 0.2976, 0.1179, 0.4703], ["Sr", "4a", 0.3859, 0.0859, 0.1735], ["Sr", "4a", 0.3938, 0.2964, 0.6782], ["Ge", "4a", 0.2191, 0.0633, 0.8121], ["Ge", "4a", 0.2183, 0.279, 0.3119], ["Ge", "4a", 0.2295, 0.3996, 0.825], ["N", "4a", 0.0483, 0.33, 0.1527], ["N", "4a", 0.1422, 0.2405, 0.4422], ["N", "4a", 0.2972, 0.2012, 0.2401], ["N", "4a", 0.3588, 0.3578, 0.4214]], "relaxed_in": "r²SCAN+rVV10", "starting_structure": "a calculated one from the Open Quantum Materials Database"}, "ground_state": {"method": "r²SCAN+rVV10", "program": "dft", "energy_above_hull_meV_per_atom": 0, "band_gap_eV": 0.67, "magnetic_order": "none"}, "notes_on_the_results": {"notes": ["Spin–orbit coupling doesn't change the gap in r²SCAN on this structure, and so is taken not to change HSE06's."]}, "run_times": {"this_property": ["HSE06 single point with band energies (30 atoms, 18 k-points, bands at 4 k-points): 51 s on 32 vCPUs (Intel Xeon).", "r²SCAN single point (30 atoms, 16 k-points): 37 s on 4 vCPUs (Intel Xeon).", "r²SCAN single point (30 atoms, 63 k-points): 20 s on 16 vCPUs (AMD EPYC).", "r²SCAN single point with band energies, 2 runs (30 atoms, 36 k-points): 17 s (bands at 5 k-points) and 42 s (bands at 76 k-points) on 16 vCPUs (AMD EPYC).", "r²SCAN+SOC single point with band energies (30 atoms, 3×3×3 k-mesh, with a search for the band edges over many further k-points): 4.9 min on 16 vCPUs (Intel Xeon).", "Together these used 2.2 vCPU-hours.", "Of these, the runs added for a study of the band edges with spin–orbit coupling (methods run: r²SCAN, r²SCAN+SOC) used 1.7 vCPU-hours.", "A calculation may also rest on runs that weren't added for it."]}}